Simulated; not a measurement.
{"formula": "ZnNi2O4", "space_group": "I4_1/amd", "property": "orbital make-up of the electronic states", "method": {"name": "r²SCAN+U (U = 2.4 eV on Ni), with Löwdin's projections of the states", "program": "our DFT code", "known_error": "In our tests on eleven compounds of Cr to Ni, VASP's U, which acts on other orbitals than our DFT code's, gave the d states 1 to 9 points more of the valence edge, in one made the lowest empty state another band's, and moved the d states' centre up by up to 0.4 eV and the anion's p down by up to 0.6 in the five where those were compared, while another choice of orbitals often changes a share by 10 to 60% of itself."}, "notes": ["Our DFT code projects the states on free atoms' orbitals, made orthogonal by Löwdin's method, and our own script averages over energy, so counts and shares are approximate.", "A shell's centre is the mean energy of the middle 80% of its filled states, over all its element's atoms, and its marks are the means around their 10% and 90% points. Its count includes its share of the bonds, so a formally empty shell has one too.", "What a shell has below the lowest energy that is counted, as in the 2s bands of N, O and F, is left out, so its count can be short.", "In our tests against measurement (in arXiv:1505.05245 and arXiv:2007.11150), r²SCAN put the d states of Zn and Cd 1.6 to 3.2 eV too high.", "Energies are from the valence-band top, and states are counted down to −12 eV, or −17 for Zn 3d. A shell may have gaps between its marks, so its centre is a mean and needn't be a level. Weight in a distant band can pull a mark far out, and the centre too.", "The U lowers the filled states of the shell that it acts on and raises the empty ones, so these figures depend on its size.", "The shares of the highest filled and the lowest empty state are means over any states that are degenerate with them. Those within 0.3 eV can differ, since a flatter band nearby can outweigh that state.", "The rest of the states lies in shells that aren't named, such as most elements' outer s, or in no orbital, as between the atoms. Most metals' empty p shells aren't projected on, so their neighbours' counts and shares take in part of that weight.", "The remaining notes are on the crystal's structure and ground state.", "In our tests on oxides, the gap in r²SCAN with a U missed measured ones by 0.5 eV on average, and was about as often too wide as too narrow.", "r²SCAN+U can choose the wrong magnetic order, or give one to a crystal that really has none."], "caution": "The crystal's structure or ground state is in some doubt; see the notes after the results.", "values": {"filled_shells": {"Zn 3d": {"electrons_per_atom": 9.9, "centre_eV": -5.43, "lower_mark_eV": -6.7, "upper_mark_eV": -3.3}, "Ni 3d": {"electrons_per_atom": 8.0, "centre_eV": -3.9, "lower_mark_eV": -6.4, "upper_mark_eV": -1.9}, "O 2p": {"electrons_per_atom": 5.1, "centre_eV": -4.05, "lower_mark_eV": -6.9, "upper_mark_eV": -1.4}}, "shares_within_0.3_eV_of_the_valence_band_top_percent": {"O 2p": 68, "Ni 3d": 27, "Zn 3d": 3, "the rest": 2}, "shares_within_0.3_eV_of_the_conduction_band_bottom_percent": {"O 2p": 50, "Ni 3d": 43, "Zn 3d": 1, "the rest": 6}, "shares_of_the_highest_filled_state_percent": {"O 2p": 70, "Ni 3d": 27, "Zn 3d": 2, "the rest": 1}, "shares_of_the_lowest_empty_state_percent": {"O 2p": 46, "Ni 3d": 44, "Zn 3d": 1, "the rest": 9}, "other_spins_edge_below_the_valence_band_top_eV": 1.04, "other_spins_edge_above_the_conduction_band_bottom_eV": 1.47, "top_and_bottom_have_opposite_spins": false}, "structure": {"origin_choice": 2, "cell": {"a": 5.602, "c": 8.8}, "sites": [["Zn", "4a", 0, 0.75, 0.125], ["Ni", "8d", 0, 0, 0.5], ["O", "16h", 0, 0.0241, 0.2618]], "relaxed_in": "r²SCAN+U (U = 2.4 eV on Ni)", "starting_structure": "a calculated one from the Open Quantum Materials Database"}, "ground_state": {"method": "r²SCAN+U", "program": "our DFT code", "energy_above_hull_meV_per_atom": 0, "magnetic_order": "ferromagnetic", "kind_of_order_is_decided_in_this_method": false}, "notes_on_the_results": {"notes": ["The remaining notes are on the crystal's structure and ground state.", "The magnetic order is undecided, since the lowest states are too close to rank with confidence.", "The electrons with a U may settle in several states, and this is the lowest that a search found in this cell."]}, "run_times": {"this_property": ["Our DFT code, r²SCAN+U single point with density of states (14 atoms, 8×8×8 k-mesh, 13×13×13 k-mesh for the density of states, spin-polarised): 41 s on 16 vCPUs (AMD EPYC)."]}}